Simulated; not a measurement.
{"series": "dissociative adsorption, as the reaction changes (crystal: Al₀.₅Ga₀.₅As; face: (110); cover of the other sites: none; at two bonded surface atoms (bare Ga and bare As))", "what_changes": "the reaction", "about": "These values are gathered from the members' own records, and the series may have further members that aren't given here. A pair of members is compared in the methods that have both. The methods disagree on it if two put it in opposite orders, each by more than any stated margin, and it's otherwise too close to tell if one is within that margin. Signs are counted likewise. A percentage is null where the mean size is within the margin. Agreement between methods doesn't show that they're right.", "quantities": [{"quantity": "the barrier from the lowest earlier minimum on the surface to the saddle, in eV", "methods_and_checks": ["Plane-wave PAW DFT on slabs in the DFT code, with no zero-point terms. A learned potential proposed the structures, r²SCAN+rVV10 converged them, and any other method is a single point on those. This sort of step missed our check against measurements. Against 3 measured activation energies of hydrides' and HCl's sticking on Si(001) and Ge(001), with zero-point terms added and the lowest of our mechanisms for each, r²SCAN+rVV10 was off by 0.33 eV on average (98% of their mean size), and too low in each. On the same structures the error was 0.26 eV (77%) in HSE06-D3(BJ), 0.21 eV (62%) in rev-vdW-DF2, 0.19 eV (57%) in RPBE. An apparent activation energy of sticking is only a rough measure of the saddle's energy from the gas. RPBE has no dispersion term, so can put a state that dispersion binds, as it does a large adsorbed molecule, far too high. The methods' agreement is therefore also counted without it."], "members": [{"member": "AsH₃(g) → AsH₂* + H*", "r²SCAN+rVV10": 1.21, "HSE06-D3(BJ)": 1.26, "rev-vdW-DF2": 1.17, "RPBE": 1.19, "ωB97M-V": 1.54}, {"member": "Ga(CH₃)₃(g) → Ga(CH₃)₂* + CH₃*", "note": "A path with no barrier was found."}, {"member": "PH₃(g) → PH₂* + H*", "r²SCAN+rVV10": 1.39, "HSE06-D3(BJ)": 1.45, "rev-vdW-DF2": 1.37, "RPBE": 1.36, "ωB97M-V": 1.7}], "agreement": {"margin": 0.03, "all methods but RPBE": {"on_each_member's_sign": {"agree": 2, "disagree": 0}, "on_each_pair's_order": {"agree": 1, "disagree": 0}}, "all methods": {"on_each_member's_sign": {"agree": 2, "disagree": 0}, "on_each_pair's_order": {"agree": 1, "disagree": 0}}, "HSE06-D3(BJ) against r²SCAN+rVV10": {"on_each_member's_sign": {"agree": 2, "disagree": 0}, "on_each_pair's_order": {"agree": 1, "disagree": 0}, "mean_difference": 0.055, "mean_absolute_difference_as_percent_of_the_mean_size": 4.2, "mean_absolute_difference_in_changes_between_members_as_percent_of_their_mean_size": 5.6}, "rev-vdW-DF2 against r²SCAN+rVV10": {"on_each_member's_sign": {"agree": 2, "disagree": 0}, "on_each_pair's_order": {"agree": 1, "disagree": 0}, "mean_difference": -0.03, "mean_absolute_difference_as_percent_of_the_mean_size": 2.3, "mean_absolute_difference_in_changes_between_members_as_percent_of_their_mean_size": 11.1}, "ωB97M-V against r²SCAN+rVV10": {"on_each_member's_sign": {"agree": 2, "disagree": 0}, "on_each_pair's_order": {"agree": 1, "disagree": 0}, "mean_difference": 0.32, "mean_absolute_difference_as_percent_of_the_mean_size": 24.6, "mean_absolute_difference_in_changes_between_members_as_percent_of_their_mean_size": 11.1}, "RPBE against r²SCAN+rVV10": {"on_each_member's_sign": {"agree": 2, "disagree": 0}, "on_each_pair's_order": {"agree": 1, "disagree": 0}, "mean_difference": -0.025, "mean_absolute_difference_as_percent_of_the_mean_size": 1.9, "mean_absolute_difference_in_changes_between_members_as_percent_of_their_mean_size": 5.6}}}, {"quantity": "the largest rise on the whole way from the reactants to the products, any desorption included, in eV", "methods_and_checks": ["Plane-wave PAW DFT on slabs in the DFT code, with no zero-point terms. A learned potential proposed the structures, r²SCAN+rVV10 converged them, and any other method is a single point on those. This sort of step missed our check against measurements. Against 3 measured activation energies of hydrides' and HCl's sticking on Si(001) and Ge(001), with zero-point terms added and the lowest of our mechanisms for each, r²SCAN+rVV10 was off by 0.33 eV on average (98% of their mean size), and too low in each. On the same structures the error was 0.26 eV (77%) in HSE06-D3(BJ), 0.21 eV (62%) in rev-vdW-DF2, 0.19 eV (57%) in RPBE. An apparent activation energy of sticking is only a rough measure of the saddle's energy from the gas. RPBE has no dispersion term, so can put a state that dispersion binds, as it does a large adsorbed molecule, far too high. The methods' agreement is therefore also counted without it."], "members": [{"member": "AsH₃(g) → AsH₂* + H*", "r²SCAN+rVV10": 1.21, "HSE06-D3(BJ)": 1.26, "rev-vdW-DF2": 1.17, "RPBE": 1.19, "ωB97M-V": 1.54}, {"member": "Ga(CH₃)₃(g) → Ga(CH₃)₂* + CH₃*", "note": "No saddle was found. Its own record lists a doubt.", "r²SCAN+rVV10": 0.0}, {"member": "PH₃(g) → PH₂* + H*", "r²SCAN+rVV10": 1.39, "HSE06-D3(BJ)": 1.45, "rev-vdW-DF2": 1.37, "RPBE": 1.36, "ωB97M-V": 1.7}], "agreement": {"margin": 0.03, "all methods but RPBE": {"on_each_member's_sign": {"agree": 2, "disagree": 0}, "on_each_pair's_order": {"agree": 1, "disagree": 0}}, "all methods": {"on_each_member's_sign": {"agree": 2, "disagree": 0}, "on_each_pair's_order": {"agree": 1, "disagree": 0}}, "HSE06-D3(BJ) against r²SCAN+rVV10": {"on_each_member's_sign": {"agree": 2, "disagree": 0}, "on_each_pair's_order": {"agree": 1, "disagree": 0}, "mean_difference": 0.055, "mean_absolute_difference_as_percent_of_the_mean_size": 4.2, "mean_absolute_difference_in_changes_between_members_as_percent_of_their_mean_size": 5.6}, "rev-vdW-DF2 against r²SCAN+rVV10": {"on_each_member's_sign": {"agree": 2, "disagree": 0}, "on_each_pair's_order": {"agree": 1, "disagree": 0}, "mean_difference": -0.03, "mean_absolute_difference_as_percent_of_the_mean_size": 2.3, "mean_absolute_difference_in_changes_between_members_as_percent_of_their_mean_size": 11.1}, "ωB97M-V against r²SCAN+rVV10": {"on_each_member's_sign": {"agree": 2, "disagree": 0}, "on_each_pair's_order": {"agree": 1, "disagree": 0}, "mean_difference": 0.32, "mean_absolute_difference_as_percent_of_the_mean_size": 24.6, "mean_absolute_difference_in_changes_between_members_as_percent_of_their_mean_size": 11.1}, "RPBE against r²SCAN+rVV10": {"on_each_member's_sign": {"agree": 2, "disagree": 0}, "on_each_pair's_order": {"agree": 1, "disagree": 0}, "mean_difference": -0.025, "mean_absolute_difference_as_percent_of_the_mean_size": 1.9, "mean_absolute_difference_in_changes_between_members_as_percent_of_their_mean_size": 5.6}}}, {"quantity": "the saddle's energy from the gas, in eV", "methods_and_checks": ["Plane-wave PAW DFT on slabs in the DFT code, with no zero-point terms. A learned potential proposed the structures, r²SCAN+rVV10 converged them, and any other method is a single point on those. This sort of step missed our check against measurements. Against 3 measured activation energies of hydrides' and HCl's sticking on Si(001) and Ge(001), with zero-point terms added and the lowest of our mechanisms for each, r²SCAN+rVV10 was off by 0.33 eV on average (98% of their mean size), and too low in each. On the same structures the error was 0.26 eV (77%) in HSE06-D3(BJ), 0.21 eV (62%) in rev-vdW-DF2, 0.19 eV (57%) in RPBE. An apparent activation energy of sticking is only a rough measure of the saddle's energy from the gas. RPBE has no dispersion term, so can put a state that dispersion binds, as it does a large adsorbed molecule, far too high. The methods' agreement is therefore also counted without it."], "members": [{"member": "AsH₃(g) → AsH₂* + H*", "r²SCAN+rVV10": 0.54, "HSE06-D3(BJ)": 0.41, "rev-vdW-DF2": 0.66, "RPBE": 1.14, "ωB97M-V": 0.86}, {"member": "Ga(CH₃)₃(g) → Ga(CH₃)₂* + CH₃*", "note": "A path with no barrier was found."}, {"member": "PH₃(g) → PH₂* + H*", "r²SCAN+rVV10": 0.56, "HSE06-D3(BJ)": 0.49, "rev-vdW-DF2": 0.69, "RPBE": 1.16, "ωB97M-V": 0.91}], "agreement": {"margin": 0.03, "all methods but RPBE": {"on_each_member's_sign": {"agree": 2, "disagree": 0}, "on_each_pair's_order": {"agree": 0, "disagree": 0, "too_close_to_tell": 1}}, "all methods": {"on_each_member's_sign": {"agree": 2, "disagree": 0}, "on_each_pair's_order": {"agree": 0, "disagree": 0, "too_close_to_tell": 1}}, "HSE06-D3(BJ) against r²SCAN+rVV10": {"on_each_member's_sign": {"agree": 2, "disagree": 0}, "on_each_pair's_order": {"agree": 0, "disagree": 0, "too_close_to_tell": 1}, "mean_difference": -0.1, "mean_absolute_difference_as_percent_of_the_mean_size": 18.2, "mean_absolute_difference_in_changes_between_members_as_percent_of_their_mean_size": null}, "rev-vdW-DF2 against r²SCAN+rVV10": {"on_each_member's_sign": {"agree": 2, "disagree": 0}, "on_each_pair's_order": {"agree": 0, "disagree": 0, "too_close_to_tell": 1}, "mean_difference": 0.125, "mean_absolute_difference_as_percent_of_the_mean_size": 22.7, "mean_absolute_difference_in_changes_between_members_as_percent_of_their_mean_size": null}, "ωB97M-V against r²SCAN+rVV10": {"on_each_member's_sign": {"agree": 2, "disagree": 0}, "on_each_pair's_order": {"agree": 0, "disagree": 0, "too_close_to_tell": 1}, "mean_difference": 0.335, "mean_absolute_difference_as_percent_of_the_mean_size": 60.9, "mean_absolute_difference_in_changes_between_members_as_percent_of_their_mean_size": null}, "RPBE against r²SCAN+rVV10": {"on_each_member's_sign": {"agree": 2, "disagree": 0}, "on_each_pair's_order": {"agree": 0, "disagree": 0, "too_close_to_tell": 1}, "mean_difference": 0.6, "mean_absolute_difference_as_percent_of_the_mean_size": 109.1, "mean_absolute_difference_in_changes_between_members_as_percent_of_their_mean_size": null}}}, {"quantity": "the adsorption energy, in eV", "methods_and_checks": ["Plane-wave PAW DFT on slabs in the DFT code, with no zero-point terms. A learned potential proposed the structures, r²SCAN+rVV10 converged them, and any other method is a single point on those. This sort of step missed our check against measurements. Against 3 measured activation energies of hydrides' and HCl's sticking on Si(001) and Ge(001), with zero-point terms added and the lowest of our mechanisms for each, r²SCAN+rVV10 was off by 0.33 eV on average (98% of their mean size), and too low in each. On the same structures the error was 0.26 eV (77%) in HSE06-D3(BJ), 0.21 eV (62%) in rev-vdW-DF2, 0.19 eV (57%) in RPBE. An apparent activation energy of sticking is only a rough measure of the saddle's energy from the gas. RPBE has no dispersion term, so can put a state that dispersion binds, as it does a large adsorbed molecule, far too high. The methods' agreement is therefore also counted without it."], "members": [{"member": "AsH₃(g) → AsH₂* + H*", "r²SCAN+rVV10": -0.67, "HSE06-D3(BJ)": -0.84, "rev-vdW-DF2": -0.52, "RPBE": -0.05, "ωB97M-V": -0.68}, {"member": "PH₃(g) → PH₂* + H*", "r²SCAN+rVV10": -0.83, "HSE06-D3(BJ)": -0.96, "rev-vdW-DF2": -0.68, "RPBE": -0.2, "ωB97M-V": -0.79}], "agreement": {"margin": 0.03, "all methods but RPBE": {"on_each_member's_sign": {"agree": 2, "disagree": 0}, "on_each_pair's_order": {"agree": 1, "disagree": 0}}, "all methods": {"on_each_member's_sign": {"agree": 2, "disagree": 0}, "on_each_pair's_order": {"agree": 1, "disagree": 0}}, "HSE06-D3(BJ) against r²SCAN+rVV10": {"on_each_member's_sign": {"agree": 2, "disagree": 0}, "on_each_pair's_order": {"agree": 1, "disagree": 0}, "mean_difference": -0.15, "mean_absolute_difference_as_percent_of_the_mean_size": 20.0, "mean_absolute_difference_in_changes_between_members_as_percent_of_their_mean_size": 25.0}, "rev-vdW-DF2 against r²SCAN+rVV10": {"on_each_member's_sign": {"agree": 2, "disagree": 0}, "on_each_pair's_order": {"agree": 1, "disagree": 0}, "mean_difference": 0.15, "mean_absolute_difference_as_percent_of_the_mean_size": 20.0, "mean_absolute_difference_in_changes_between_members_as_percent_of_their_mean_size": 0.0}, "ωB97M-V against r²SCAN+rVV10": {"on_each_member's_sign": {"agree": 2, "disagree": 0}, "on_each_pair's_order": {"agree": 1, "disagree": 0}, "mean_difference": 0.015, "mean_absolute_difference_as_percent_of_the_mean_size": 3.3, "mean_absolute_difference_in_changes_between_members_as_percent_of_their_mean_size": 31.2}, "RPBE against r²SCAN+rVV10": {"on_each_member's_sign": {"agree": 2, "disagree": 0}, "on_each_pair's_order": {"agree": 1, "disagree": 0}, "mean_difference": 0.625, "mean_absolute_difference_as_percent_of_the_mean_size": 83.3, "mean_absolute_difference_in_changes_between_members_as_percent_of_their_mean_size": 6.2}}}, {"quantity": "the reaction energy, in eV", "methods_and_checks": ["Plane-wave PAW DFT on slabs in the DFT code, with no zero-point terms. A learned potential proposed the structures, r²SCAN+rVV10 converged them, and any other method is a single point on those. This sort of step missed our check against measurements. Against 3 measured activation energies of hydrides' and HCl's sticking on Si(001) and Ge(001), with zero-point terms added and the lowest of our mechanisms for each, r²SCAN+rVV10 was off by 0.33 eV on average (98% of their mean size), and too low in each. On the same structures the error was 0.26 eV (77%) in HSE06-D3(BJ), 0.21 eV (62%) in rev-vdW-DF2, 0.19 eV (57%) in RPBE. An apparent activation energy of sticking is only a rough measure of the saddle's energy from the gas. RPBE has no dispersion term, so can put a state that dispersion binds, as it does a large adsorbed molecule, far too high. The methods' agreement is therefore also counted without it."], "members": [{"member": "AsH₃(g) → AsH₂* + H*", "r²SCAN+rVV10": -0.71, "HSE06-D3(BJ)": -0.88, "rev-vdW-DF2": -0.55, "RPBE": -0.09, "ωB97M-V": -0.71}, {"member": "Ga(CH₃)₃(g) → Ga(CH₃)₂* + CH₃*", "note": "Its own record lists a doubt.", "r²SCAN+rVV10": -1.4, "HSE06-D3(BJ)": -1.63, "rev-vdW-DF2": -1.15, "RPBE": -0.1, "ωB97M-V": -1.48}, {"member": "PH₃(g) → PH₂* + H*", "r²SCAN+rVV10": -0.54, "HSE06-D3(BJ)": -0.68, "rev-vdW-DF2": -0.39, "RPBE": 0.06, "ωB97M-V": -0.53}], "agreement": {"margin": 0.03, "all methods but RPBE": {"on_each_member's_sign": {"agree": 3, "disagree": 0}, "on_each_pair's_order": {"agree": 3, "disagree": 0}}, "all methods": {"on_each_member's_sign": {"agree": 2, "disagree": 1}, "on_each_pair's_order": {"agree": 2, "disagree": 0, "too_close_to_tell": 1}}, "HSE06-D3(BJ) against r²SCAN+rVV10": {"on_each_member's_sign": {"agree": 3, "disagree": 0}, "on_each_pair's_order": {"agree": 3, "disagree": 0}, "mean_difference": -0.18, "mean_absolute_difference_as_percent_of_the_mean_size": 20.4, "mean_absolute_difference_in_changes_between_members_as_percent_of_their_mean_size": 10.5}, "rev-vdW-DF2 against r²SCAN+rVV10": {"on_each_member's_sign": {"agree": 3, "disagree": 0}, "on_each_pair's_order": {"agree": 3, "disagree": 0}, "mean_difference": 0.187, "mean_absolute_difference_as_percent_of_the_mean_size": 21.1, "mean_absolute_difference_in_changes_between_members_as_percent_of_their_mean_size": 11.6}, "ωB97M-V against r²SCAN+rVV10": {"on_each_member's_sign": {"agree": 3, "disagree": 0}, "on_each_pair's_order": {"agree": 3, "disagree": 0}, "mean_difference": -0.0233, "mean_absolute_difference_as_percent_of_the_mean_size": 3.4, "mean_absolute_difference_in_changes_between_members_as_percent_of_their_mean_size": 10.5}, "RPBE against r²SCAN+rVV10": {"on_each_member's_sign": {"agree": 2, "disagree": 1}, "on_each_pair's_order": {"agree": 2, "disagree": 0, "too_close_to_tell": 1}, "mean_difference": 0.84, "mean_absolute_difference_as_percent_of_the_mean_size": 95.1, "mean_absolute_difference_in_changes_between_members_as_percent_of_their_mean_size": 81.4}}}]}